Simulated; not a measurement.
{"material": "amorphous Al₂O₃", "defect": "holes trapped by the film itself, singly and as a closed-shell pair", "method": "These results are calculated by density functional theory, in the hybrid HSE06 unless a key names another functional. The film is modelled by 6 periodic cells, with no surface, which were chosen from 8 for a low energy and a wide gap. First the learned potential PET-MAD-S 1.6 quenched them from the melt at about 60 K/ps, with springs to keep hot anions from pairing. r²SCAN then aged each by keeping whichever of over 100 local disturbances lowered it, and r²SCAN+rVV10 relaxed it to zero stress. Plain r²SCAN then relaxed its atoms once more. Each site is one cell, with the deepest trap that was found in it at each charge. A pair can lie elsewhere than a single carrier, or switch several bonds, so U needn't be one trap's. Our plane-wave PAW DFT code relaxed each charge at fixed volume and spin, first in r²SCAN (500 eV) from distorted starts and from the neighbouring charges' structures, and then in HSE06 (450 eV) from the best of those, at the k-point (¼, ¼, ¼), with Γ too for the band edges. Spin–orbit coupling and zero-point motion are left out. Charged cells have Kumagai and Oba's correction, and vertical levels that of Gake et al., both in our own code, with the film's dielectric constants from perturbation theory in r²SCAN, at Γ in one to three of its cells.", "known_error": "In our tests, mostly on vacancies, H and main-group guests in oxides and nitrides, a site's thermodynamic level in HSE06 moved by 0.05 eV in VASP at the same structures (root mean square), by 0.2 in a cell four times as large, and by 0.2 with 60% more starts, which moved a mean of six sites by 0.1. Most hardly moved, and a few by 1 eV or more. Those starts moved HSE06's vertical levels by 0.4 eV, and formation energies in both HSE06 and r²SCAN by 0.2, apart from two sites in Si₃N₄. Where we compared them, HSE06's gaps of such cells lay from about 1.5 eV under measured ones (SiO₂ and AlN) to about 1 over (Nb₂O₅), so whether a level near an edge is in a real film's gap isn't settled.", "check_against_measurements": "In HSE06, eleven vertical levels in amorphous oxides were 0.9 eV from measured absorption, photoemission and detrapping energies (root mean square), which misses our bar of 0.6, though an absorption also has the attraction that these leave out. The error in a change was 1.2 eV, against 2.1 for predicting none. HSE06's thermodynamic levels in two silicate glasses failed against redox potentials in melts: under 80% of pairs were in order, and changes were worse than predicting none. A melt compensates each charge and these cells don't, and the errors follow the defect's charge, by about 1 eV for each unit.", "definitions": "A level is the Fermi level at which two relaxed charges are equal in energy, whatever barrier lies between them. A vertical level keeps the atoms of its first charge, and has no attraction between electron and hole. Each method's edges are its own highest filled and lowest empty levels of the same cell with nothing added. They can be tail states, and they and the film's own traps can lie on the miscoordinated atoms that a fast quench leaves. U is the level at which a charge gains an electron less that at which it loses one. A carrier counts as spread if under about half of it lies in a sphere of 15 atoms' volume. So small a cell can't hold a shallow, hydrogen-like state. A state with no unpaired electron is spin-restricted. Each method has its own state of each charge, which is the lowest that it found, except that one with a spread carrier has to be 0.7 eV lower to count. Charges that weren't tried can be lower, as the film itself can trap further carriers. A bond is any contact within 0.45 Å of the covalent radii's sum that no third atom bridges at over 80°. An atom's spin or share is that in its Voronoi cell.", "charges_tried": ["+2", "+1", "0"], "site": "3 of 6", "the_host_cells_atoms_by_number_of_bonds_in_r2scan": {"Al": {"4": 24, "5": 19, "6": 1}, "O": {"2": 4, "3": 59, "4": 3}}, "structure_before_relaxing_made_from_the_r2scan_host": {"lattice_angstrom": [[10.36, -0.039, 0.271], [-0.034, 10.699, -0.003], [0.277, 0.0, 10.578]], "positions_angstrom": {"Al1": [6.64, 3.49, 2.89], "Al2": [4.87, 0.6, 7.61], "Al3": [2.27, 4.06, 1.76], "Al4": [3.29, 3.56, 9.6], "Al5": [0.26, 8.84, 6.88], "Al6": [3.86, 2.22, 3.16], "Al7": [3.17, 7.87, 3.93], "Al8": [5.97, -0.2, 2.23], "Al9": [10.06, 8.43, 10.14], "Al10": [8.07, 2.17, 9.55], "Al11": [4.71, -0.04, 4.65], "Al12": [8.14, 10.13, 8.16], "Al13": [0.46, 6.26, 5.13], "Al14": [3.46, 5.35, 4.43], "Al15": [5.37, 5.02, 0.51], "Al16": [1.55, 4.8, 7.58], "Al17": [7.13, 4.72, 5.48], "Al18": [10.1, 0.79, 10.67], "Al19": [1.89, 7.46, 0.78], "Al20": [8.29, 7.27, 4.02], "Al21": [7.85, 9.95, 4.78], "Al22": [5.95, 6.98, 3.01], "Al23": [2.87, 0.37, 9.79], "Al24": [0.23, 5.87, 2.11], "Al25": [1.54, 1.74, 7.71], "Al26": [4.91, 2.13, 0.48], "Al27": [2.73, 7.64, 8.69], "Al28": [7.89, 6.03, 0.9], "Al29": [6.01, 8.45, 6.64], "Al30": [8.56, 1.35, 2.71], "Al31": [9.77, 3.57, 4.16], "Al32": [2.48, 9.98, 6.29], "Al33": [5.62, 10.11, 9.77], "Al34": [0.95, 1.42, 2.79], "Al35": [4.57, 7.96, 0.97], "Al36": [2.71, 10.08, 2.18], "Al37": [9.54, 3.67, 7.27], "Al38": [4.51, 5.61, 7.4], "Al39": [10.14, 9.27, 2.44], "Al40": [4.81, 3.06, 5.75], "Al41": [7.15, 7.49, 9.43], "Al42": [9.93, 0.85, 5.75], "Al43": [10.46, 4.06, 10.46], "Al44": [6.22, 3.58, 8.28], "O45": [9.73, 6.1, 3.99], "O46": [8.01, 3.18, 8.09], "O47": [0.76, 10.31, 5.93], "O48": [9.71, 9.16, 8.56], "O49": [5.12, 10.07, 6.33], "O50": [7.03, 6.0, 4.34], "O51": [5.39, 2.39, 2.24], "O52": [5.5, 8.72, 2.36], "O53": [8.98, 8.91, 3.73], "O54": [2.1, 6.56, 4.51], "O55": [1.24, 0.91, 9.28], "O56": [1.8, 3.81, 10.6], "O57": [6.08, 3.57, 4.6], "O58": [1.96, 5.85, 1.54], "O59": [8.75, 4.0, 5.64], "O60": [3.99, 3.88, 0.65], "O61": [2.33, 10.07, 0.54], "O62": [8.89, 0.64, 4.27], "O63": [9.52, 5.29, 1.0], "O64": [4.83, 7.33, 7.3], "O65": [8.72, 0.54, 9.47], "O66": [9.81, 9.76, 0.74], "O67": [3.24, 9.4, 4.8], "O68": [7.5, 0.5, 1.72], "O69": [6.82, 5.84, 10.0], "O70": [4.52, 6.76, 4.11], "O71": [0.61, 4.18, 2.72], "O72": [6.48, 0.24, 8.48], "O73": [6.27, 4.9, 6.99], "O74": [6.35, -0.06, 4.04], "O75": [3.4, 4.04, 3.31], "O76": [10.36, 2.04, 7.15], "O77": [5.26, 6.37, 12.15], "O78": [8.5, 10.51, 6.46], "O79": [2.94, 0.8, 7.09], "O80": [3.82, 1.87, 9.85], "O81": [7.62, 7.09, 2.31], "O82": [2.41, 2.12, 2.14], "O83": [4.13, 1.72, 4.85], "O84": [1.13, 10.33, 2.92], "O85": [2.72, 6.01, 7.96], "O86": [10.08, 7.45, 6.29], "O87": [6.79, 4.61, 1.56], "O88": [3.88, 4.59, 5.97], "O89": [6.04, 8.53, 10.32], "O90": [5.19, 0.34, 0.63], "O91": [4.09, 0.24, 2.92], "O92": [7.08, 8.35, 5.21], "O93": [0.41, 2.14, 4.32], "O94": [2.04, 8.68, 7.39], "O95": [2.98, 8.29, 2.2], "O96": [10.09, 1.34, 1.84], "O97": [8.33, 3.04, 3.17], "O98": [6.45, 2.78, 9.97], "O99": [4.09, 10.17, 8.88], "O100": [7.21, 8.49, 7.98], "O101": [10.36, 4.52, 8.72], "O102": [8.67, 7.4, 10.3], "O103": [3.35, 7.56, -0.3], "O104": [0.7, 4.76, 6.04], "O105": [5.34, 2.32, 7.24], "O106": [2.33, 3.29, 8.04], "O107": [1.25, 7.65, 9.76], "O108": [4.68, 4.48, 8.83], "O109": [9.48, 2.62, 10.47], "O110": [10.73, 7.66, 2.03]}}, "gap_in_hse06_ev": 5.53, "gap_in_r2scan_ev": 4.41, "levels": [{"charges": "+2/+1", "above_valence_edge_in_hse06_ev": 0.09, "below_conduction_edge_in_hse06_ev": 5.43, "above_valence_edge_in_r2scan_ev": -0.91}, {"charges": "+1/0", "above_valence_edge_in_hse06_ev": 1.08, "below_conduction_edge_in_hse06_ev": 4.45, "above_valence_edge_in_r2scan_ev": 0.2}, {"charges": "+2/0", "above_valence_edge_in_hse06_ev": 0.59, "below_conduction_edge_in_hse06_ev": 4.94, "above_valence_edge_in_r2scan_ev": -0.36}], "vertical_levels": [{"from_charge": "+2", "to_charge": "+1", "above_valence_edge_in_hse06_ev": 5.16, "below_conduction_edge_in_hse06_ev": 0.36}, {"from_charge": "+1", "to_charge": "0", "above_valence_edge_in_hse06_ev": 3.12, "below_conduction_edge_in_hse06_ev": 2.4}], "u_by_charge_in_hse06_ev": {"+1": 0.99}, "states_in_hse06": [{"charge": "+2", "unpaired_electrons": 0, "carriers": "bound", "lowest_of_the_charges_tried_at_fermi_levels": "below 0.09 eV", "correction_included_in_hse06_ev": 0.96, "new_bonds_between_anions": ["O50–O92 at 1.46 Å"], "trapped_pairs": [{"what": "two holes, in a new bond", "mainly_on": [{"atom": "O50", "bonds": "O at 1.46, Al at 1.83, Al at 1.86 Å"}, {"atom": "O92", "bonds": "O at 1.46, Al at 1.89 Å"}]}], "other_minima": [{"uncorrected_energy_over_this_in_hse06_ev": 0.21, "unpaired_electrons": 0}], "unpaired_electrons_tried_in_either_method": [0], "starts": {"HSE06": 2, "r²SCAN": 13}, "largest_force_ev_per_angstrom": 0.029, "relaxed_positions_of_atoms_that_moved_over_0.15_angstrom": {"Al15": [5.32, 5.03, 0.36], "Al17": [7.18, 4.96, 5.67], "Al20": [8.67, 7.21, 3.95], "Al22": [5.85, 7.15, 2.78], "Al24": [0.27, 5.75, 2.04], "Al29": [5.81, 8.45, 6.84], "Al35": [4.46, 8.04, 0.84], "Al40": [4.94, 3.2, 5.75], "O45": [9.83, 5.86, 3.97], "O48": [9.63, 9.01, 8.51], "O50": [7.56, 6.76, 5.34], "O52": [5.5, 8.78, 2.19], "O57": [6.13, 4.03, 4.56], "O64": [4.64, 7.34, 7.43], "O70": [4.63, 6.74, 4.01], "O71": [0.64, 4.06, 2.62], "O74": [6.34, -0.3, 4.07], "O77": [5.27, 6.46, 11.95], "O78": [8.51, 10.36, 6.41], "O81": [7.56, 6.73, 2.63], "O83": [4.38, 1.79, 4.86], "O86": [10.14, 7.57, 5.94], "O92": [6.73, 7.96, 5.26], "O102": [8.55, 7.48, 10.53]}}, {"charge": "+1", "unpaired_electrons": 1, "carriers": "bound", "lowest_of_the_charges_tried_at_fermi_levels": "above 0.09 eV and below 1.08 eV", "correction_included_in_hse06_ev": 0.19, "atoms_with_most_spin": [{"atom": "O52", "spin": 0.87, "bonds": "Al at 1.88, Al at 1.95 Å"}], "other_minima": [{"uncorrected_energy_over_this_in_hse06_ev": 0.31, "unpaired_electrons": 1}, {"uncorrected_energy_over_this_in_hse06_ev": 0.63, "unpaired_electrons": 1}, {"uncorrected_energy_over_this_in_hse06_ev": 0.75, "unpaired_electrons": 1}], "unpaired_electrons_tried_in_either_method": [1], "starts": {"HSE06": 6, "r²SCAN": 11}, "largest_force_ev_per_angstrom": 0.034, "relaxed_positions_of_atoms_that_moved_over_0.15_angstrom": {"Al1": [6.73, 3.11, 2.89], "Al6": [3.71, 2.28, 3.25], "Al7": [3.34, 7.81, 3.89], "Al8": [5.86, 0.35, 2.24], "Al10": [7.92, 2.15, 9.78], "Al16": [1.53, 4.75, 7.35], "Al17": [7.2, 4.54, 5.49], "Al22": [6.01, 6.1, 2.93], "Al26": [4.73, 2.25, 0.51], "Al28": [7.98, 6.23, 0.84], "Al30": [8.76, 1.64, 2.88], "Al31": [10.02, 3.72, 4.43], "Al37": [9.37, 3.44, 7.47], "O46": [7.86, 3.0, 8.22], "O48": [9.74, 9.31, 8.57], "O50": [7.07, 5.87, 4.43], "O51": [5.16, 2.32, 2.29], "O52": [5.53, 9.14, 1.97], "O57": [6.16, 3.36, 4.63], "O59": [8.84, 3.98, 5.87], "O65": [8.6, 0.53, 9.68], "O68": [7.31, 1.47, 2.01], "O69": [6.97, 5.84, 10.11], "O70": [4.56, 6.55, 3.98], "O81": [7.48, 7.01, 2.33], "O86": [10.14, 7.37, 6.45], "O87": [6.48, 4.58, 1.93], "O90": [5.34, 0.57, 0.53], "O97": [8.5, 3.27, 3.42], "O98": [6.36, 3.02, 10.15], "O101": [10.34, 4.49, 8.57], "O102": [8.67, 7.58, 10.31], "O104": [0.93, 4.75, 5.68]}}, {"charge": "0", "unpaired_electrons": 0, "lowest_of_the_charges_tried_at_fermi_levels": "above 1.08 eV", "other_minima": [{"uncorrected_energy_over_this_in_hse06_ev": 0.17, "unpaired_electrons": 0}], "unpaired_electrons_tried_in_either_method": [0], "starts": {"HSE06": 2, "r²SCAN": 6}, "largest_force_ev_per_angstrom": 0.016}]}